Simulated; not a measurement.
{"formula": "C26H36N2O10Zn", "space_group": "C2", "property": "refractive index and optical absorption", "method": {"name": "r²SCAN+rVV10 by independent particles, moved to HSE06's gap, without excitons, local fields, phonons or spin–orbit coupling", "program": "dft", "known_error": "In our tests on three crystals of molecules or rare-gas atoms the refractive index was 6 to 9% too high, partly because their relaxed cells are denser than the measured ones."}, "notes": ["Local fields, which are strong in a molecule or a molecular ion, would lower the index most along its bonds, and can halve the birefringence, though they hardly changed a carbonate's.", "The onsets rest on HSE06's gap, which is too narrow in such crystals, and leave out excitons, which lower a real edge and so take back much of that error, or reverse it. In our two tests, that gap lay 0.3 and 0.4 eV above the measured edge of absorption.", "Coordinates of k are in the reciprocal axes of the conventional cell.", "The remaining notes are on the crystal's structure and ground state.", "In a crystal of molecules, the gap in r²SCAN+rVV10 was typically 35 to 45% narrower than by G₀W₀ in our tests."], "caution": "The crystal's structure or ground state is in some doubt; see the notes after the results.", "values": {"refractive_index_at_long_wavelengths": 1.65, "electronic_permittivity": 2.72, "refractive_index_at_589_nm": 1.68, "refractive_index_at_589_nm_by_polarisation": {"perpendicular to the ab plane": 1.54, "along b": 1.72, "along a": 1.76}, "birefringence_at_long_wavelengths": 0.196, "birefringence_at_589_nm": 0.22, "abbe_number": 32, "onset_of_direct_absorption_at_1_per_μm_eV": 5.04, "onset_above_band_gap_eV": 0.03, "onset_of_direct_absorption_at_10_per_μm_eV": 5.07, "direct_absorption_at_589_nm_per_μm": 0, "efficiency_of_an_ideal_solar_cell_0.5_μm_thick_by_direct_absorption_percent": 0.0}, "structure": {"cell": {"a": 20.896, "b": 6.318, "c": 10.561, "beta": 104.51}, "sites": [["N", "4c", 0.2046, 0.0249, 0.3275], ["H", "4c", 0.024, 0.4029, 0.1353], ["H", "4c", 0.0388, 0.3409, 0.3788], ["H", "4c", 0.0579, 0.3031, 0.5499], ["H", "4c", 0.0506, 0.9315, 0.3705], ["H", "4c", 0.085, 0.5563, 0.1998], ["H", "4c", 0.068, 0.4715, 0.7921], ["H", "4c", 0.1028, 0.4885, 0.483], ["H", "4c", 0.074, 0.9277, 0.5438], ["H", "4c", 0.1115, 0.1763, 0.2488], ["H", "4c", 0.1253, 0.81, 0.4543], ["H", "4c", 0.1693, 0.1626, 0.5439], ["H", "4c", 0.1677, 0.6466, 0.758], ["H", "4c", 0.1972, 0.8841, 0.3678], ["H", "4c", 0.163, 0.9057, 0.1363], ["H", "4c", 0.1804, 0.91, 0.919], ["H", "4c", 0.2056, 0.1475, 0.1455], ["H", "4c", 0.2185, 0.5889, 0.1098], ["H", "4c", 0.2427, 0.7114, 0.614], ["Zn", "2a", 0, 0.7597, 0], ["C", "4c", 0.0584, 0.0718, 0.884], ["C", "4c", 0.0791, 0.3341, 0.4676], ["C", "4c", 0.0926, 0.9434, 0.4563], ["C", "4c", 0.1144, 0.3858, 0.8113], ["C", "4c", 0.1177, 0.1779, 0.8574], ["C", "4c", 0.1271, 0.1566, 0.4582], ["C", "4c", 0.1536, 0.1815, 0.3349], ["C", "4c", 0.1707, 0.4842, 0.7926], ["C", "4c", 0.189, 0.3937, 0.3401], ["C", "4c", 0.178, 0.0709, 0.883], ["C", "4c", 0.2069, -0.0092, 0.1907], ["C", "4c", 0.2314, 0.3788, 0.8211], ["C", "4c", 0.2344, 0.1709, 0.8663], ["O", "4c", 0.0032, 0.159, 0.8561], ["O", "4c", 0.0446, 0.5426, 0.1288], ["O", "4c", 0.069, 0.8878, 0.9368], ["O", "4c", 0.1618, 0.5649, 0.311], ["O", "4c", 0.2533, 0.3749, 0.3832]], "relaxed_in": "r²SCAN+rVV10", "starting_structure": "a measured one from the Crystallography Open Database"}, "ground_state": {"method": "r²SCAN+rVV10", "program": "dft", "energy_above_hull_meV_per_atom": 132, "magnetic_order": "none"}, "notes_on_the_results": {"notes": ["Every transition is moved up by 0.93 eV, which makes the least direct gap 5.04 eV, as in HSE06. The band gap in HSE06 is 5.02 eV, and without phonons nothing is absorbed between the two.", "The transition across r²SCAN+rVV10's least direct gap, at a point near k = (0.17, 0.43, 0.33), is weak: its Kane energy 2|p|²/m is 0.23 eV, as a mean over polarisations. That is summed over the 2 transitions within about 0.03 eV of the lowest. The first transition at that point whose mean Kane energy is 1 eV or more lies 0.24 eV higher. But absorption is strong just above that gap, so the transition across the least direct gap doesn't describe the edge.", "The polarisations' onsets lie close together: their spread, from where one reaches 1 per μm to where all do, is 0.02 eV.", "Up to 12 eV, the mean ε₂, smoothed by 0.1 eV, has peaks of 3.3 at 5.4 eV, 2.9 at 6.2 eV and 1.7 at 8.1 eV.", "The remaining notes are on the crystal's structure and ground state.", "The crystal's relaxation moved far from the starting structure.", "Its cell's b ends 7% longer than in the measured structure from which it began, which is beyond the usual error."]}, "run_times": {"this_property": ["HSE06 single point with band energies (75 atoms, 9 k-points, bands at 7 k-points): 77 s on 16 vCPUs (Intel Xeon).", "r²SCAN+rVV10 single point with independent-particle optics (75 atoms, 36 k-points, 282 bands, k·p interpolation between the k-points): 1.9 min on 16 vCPUs (Intel Xeon).", "r²SCAN+rVV10 single point with independent-particle optics (75 atoms, 36 k-points, 1 k-point for the optics, 110 empty bands): 41 s on 16 vCPUs (AMD EPYC).", "Together these used 62 vCPU-minutes."]}}